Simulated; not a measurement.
{"formula": "HfCoSi2", "space_group": "Immm", "property": "optical response and colour of a metal", "method": {"name": "r²SCAN", "program": "dft", "known_error": "In our tests on 21 metals, its reflectance near 633 nm missed the measured one by 4 percentage points in the median, but by 19 to 28 in copper, TiN and AuAl₂, and in an earlier test by 38 in VN."}, "notes": ["The spectrum is that of independent particles, without local fields or spin–orbit coupling. The free electrons' damping isn't calculated, but taken as 0.1 eV. The transitions between bands are smeared by 0.1 eV, and their lifetimes, which would smooth peaks and dips, are left out.", "A reflectance is a flat surface's at normal incidence, and the colour is that of its mirror reflection in daylight. They and ε are means over polarisations. The film is free-standing and has that mean ε, and the sunlight is AM1.5G. The sphere is far smaller than the wavelength, and a value for a range is a mean over photon energy. The dip is the lowest clear local minimum from 390 to 750 nm, and its place is only rough.", "The lowest plasmon is taken as the first energy at which ε₁ rises through zero with an ε₂ under 2, or under 5 if that zero is sharp. The strongest peak of energy loss can lie far higher. Over 8 eV ε₁ often grazes zero, so the plasmon can be many eV wide, and another zero could have counted. Its energy hasn't been tested against measurement.", "The remaining notes are on the crystal's structure and ground state.", "r²SCAN puts the magnetic metals Cr, Fe and Co too low in energy beside many of their compounds, so one that has been made can seem unstable, most of all where that element is among its competing phases."], "structure": {"cell": {"a": 5.083, "b": 7.644, "c": 16.913}, "sites": [["Hf", "4i", 0, 0, 0.1406], ["Hf", "8l", 0, 0.2594, 0.4047], ["Co", "4g", 0, 0.2559, 0], ["Co", "8k", 0.25, 0.25, 0.25], ["Si", "4e", 0.2577, 0, 0], ["Si", "4f", 0.2629, 0.5, 0], ["Si", "4i", 0, 0, 0.296], ["Si", "4j", 0.5, 0, 0.2148], ["Si", "8l", 0, 0.3488, 0.1389]], "relaxed_in": "r²SCAN", "starting_structure": "a guess, made by putting other elements into another crystal's structure, and relaxing or resizing it with learned potentials"}, "values": {"unscreened_plasma_energy_of_free_electrons_eV": 2.53, "least_unscreened_plasma_energy_over_polarisations_eV": 1.98, "polarisation_of_plasmon_and_onset": "along b", "lowest_plasmon_eV": 20.27, "interband_onset_eV": null, "reflectance_percent": {"450 nm": 47, "550 nm": 48, "633 nm": 45, "650 nm": 44}, "permittivity_at_633_nm": {"ε1": 10, "ε2": 17}, "dip_in_reflectance": {"wavelength_nm": 690, "reflectance_percent": 43}, "interband_ε2": {"0.5 eV": 62, "0.75 eV": 39, "1 eV": 37, "1.25 eV": 25, "1.5 eV": 17, "2 eV": 17, "3 eV": 15, "5 eV": 12}, "colour_CIELAB": {"L*": 75, "a*": -3, "b*": 1, "C*": 3}, "sunlight_absorbed_by_an_opaque_piece_percent": 48, "daylight_through_a_10_nm_film_percent": 23, "width_of_hyperbolic_range_eV": 0.0, "absorption_of_a_small_sphere_in_water_um2_per_um3": {"400 to 700 nm": 12, "700 to 1350 nm": 6.3}, "mean_interband_ε2_from_800_to_2500_nm": 33}, "ground_state": {"method": "r²SCAN", "program": "dft", "energy_above_hull_meV_per_atom": 41, "magnetic_order": "none"}, "notes_on_the_results": {"notes": ["The free electrons' plasma energy is 2.53 eV (2.0 along a, 3.4 along b and 2.0 along c). The plasmon is given for light polarised along b, where the crystal conducts best. That polarisation's ε₁ first rises through zero at 1.58 eV, but with an ε₂ of 13 that is too damped to count as a plasmon. The lowest zero that is sharp, or has little loss, is the plasmon at 20.27 eV.", "Up to 8 eV, the mean ε₂ of the transitions between bands has a local peak of 19 at 2.3 eV. For light polarised along b, the ε₂ of the transitions between bands is already over 1 at 0.3 eV, the lowest energy that is looked at, so no onset is given. A clear window, in which it stays under 1 just above the plasmon, is looked for only where the plasmon lies under 5 eV.", "At 633 nm, depending on the polarisation, it reflects 44% along a, 42% along b and 50% along c, a contrast of 7 points by the unrounded values.", "Between 0.5 and 5 eV, a small sphere of it in water absorbs with its most prominent peak at 1.60 eV, where its cross-section for each volume is 9.3 μm² per μm³ and ε is 0.60 + 13i for the polarisation that absorbs most. By 5 eV that cross-section has risen further, to 36. The sphere's plasmon needs ε₁ near −3.5 and a small ε₂.", "From 0.49 eV to 1.57 eV, ε₁ is negative for one polarisation and positive for another, and that is the widest of several such stretches. But to count as hyperbolic it has to be larger in size than ε₂ in both, and no such range is 0.05 eV wide. Within that stretch it comes nearest at 0.76 eV, where ε is 15 + 38i along a, −22 + 34i along b and 19 + 49i along c."]}, "run_times": {"this_property": ["r²SCAN single point with independent-particle optics (24 atoms, 200 k-points, 100-point k-mesh for the optics, 317 bands, k·p interpolation between the k-points): 82 s on 16 vCPUs (Intel Xeon)."]}}